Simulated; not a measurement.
{"formula": "NaBi2Sb3O11", "space_group": "Pn-3", "property": "orbital make-up of the electronic states", "method": {"name": "r²SCAN, with Löwdin's projections of the states", "program": "our DFT code", "known_error": "In our tests on 61 crystals, our DFT code and VASP agreed within 0.05 eV on a centre and 1 point on a share nine times in ten, but another choice of orbitals often changes a share by 10 to 60% of itself, and typically moves a centre by 0.1 eV, or by 0.3 for an early metal's d and 0.7 for a metal's p."}, "notes": ["Our DFT code projects the states on free atoms' orbitals, made orthogonal by Löwdin's method, and our own script averages over energy, so counts and shares are approximate.", "A shell's centre is the mean energy of the middle 80% of its filled states, over all its element's atoms, and its marks are the means around their 10% and 90% points. Its count includes its share of the bonds, so a formally empty shell has one too.", "What a shell has below the lowest energy that is counted, as in the 2s bands of N, O and F, is left out, so its count can be short.", "Energies are from the valence-band top, and states are counted down to −12 eV, or −17 for Bi 6s and Sb 5s. A shell may have gaps between its marks, so its centre is a mean and needn't be a level. Weight in a distant band can pull a mark far out, and the centre too.", "The shares of the highest filled and the lowest empty state are means over any states that are degenerate with them. Those within 0.3 eV can differ, since a flatter band nearby can outweigh that state.", "The rest of the states lies in shells that aren't named, such as most elements' outer s, or in no orbital, as between the atoms. Most metals' empty p shells aren't projected on, so their neighbours' counts and shares take in part of that weight.", "These states are calculated without spin–orbit coupling, which would split Bi 6p and Sb 5p."], "structure": {"origin_choice": 2, "cell": {"a": 9.526}, "sites": [["Na", "4b", 0, 0, 0], ["Bi", "8e", 0.3764, 0.3764, 0.3764], ["Sb", "12g", 0.0892, 0.75, 0.25], ["O", "8e", 0.1478, 0.1478, 0.1478], ["O", "12f", 0.6132, 0.25, 0.25], ["O", "24h", 0.04, 0.0898, 0.7505]], "relaxed_in": "r²SCAN", "starting_structure": "a measured one from the Crystallography Open Database"}, "values": {"filled_shells": {"Bi 6s": {"electrons_per_atom": 1.8, "centre_eV": -7.71, "lower_mark_eV": -9.2, "upper_mark_eV": -0.8}, "Bi 6p": {"electrons_per_atom": 1.3, "centre_eV": -2.79, "lower_mark_eV": -4.8, "upper_mark_eV": -0.7}, "Sb 5s": {"electrons_per_atom": 0.7, "centre_eV": -8.11, "lower_mark_eV": -9.1, "upper_mark_eV": -5.5}, "Sb 5p": {"electrons_per_atom": 1.1, "centre_eV": -4.61, "lower_mark_eV": -6.5, "upper_mark_eV": -2.6}, "O 2p": {"electrons_per_atom": 5.0, "centre_eV": -2.22, "lower_mark_eV": -5.9, "upper_mark_eV": -0.5}}, "shares_within_0.3_eV_of_the_valence_band_top_percent": {"O 2p": 83, "Bi 6s": 8, "Bi 6p": 7, "the rest": 2}, "shares_within_0.3_eV_of_the_conduction_band_bottom_percent": {"Sb 5s": 35, "O 2p": 30, "Bi 6p": 13, "Sb 5p": 2, "Bi 6s": 2, "the rest": 18}, "shares_of_the_highest_filled_state_percent": {"O 2p": 84, "Bi 6s": 9, "Bi 6p": 6, "the rest": 1}, "shares_of_the_lowest_empty_state_percent": {"Sb 5s": 42, "O 2p": 35, "Bi 6s": 3, "Sb 5p": 2, "the rest": 19}}, "ground_state": {"method": "r²SCAN", "program": "our DFT code", "energy_above_hull_meV_per_atom": 0, "magnetic_order": "none"}, "notes_on_the_results": {"notes": ["The remaining notes are on the crystal's structure and ground state.", "Without spin–orbit coupling, a wide gap in r²SCAN of an oxide of Bi is typically within about 10% of the measured edge of absorption."]}, "run_times": {"this_property": ["Our DFT code, r²SCAN single point with density of states (68 atoms, 3×3×3 k-mesh, 6×6×6 k-mesh for the density of states): 2.7 min on 16 vCPUs (Intel Xeon)."]}}